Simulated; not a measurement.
{"formula": "C10H22Cl2CuN2O8S2", "space_group": "P-1", "property": "electric field gradients and quadrupole couplings", "method": {"name": "r²SCAN+rVV10", "program": "dft", "known_error": "In our tests on 74 crystals, none a known magnet or with a U, 83 quadrupole couplings lay typically 10% from the measured ones, but small ones can be far off, and in four salts with nearly degenerate d orbitals Fe's Mössbauer splittings were mostly 1.6 to 3 times too large."}, "notes": ["The gradients are for atoms at rest. Vzz is the tensor's principal value of largest size. A coupling is the size of eQVzz/h, for the isotope's tabulated quadrupole moment Q (Stone, IAEA, INDC(NDS)-0833, 2021). A site's number counts its element's sites in the structure's order.", "The gradients are those of the magnetic state, whose order, uneven filling of the orbitals or slight distortion can give a site a gradient or an asymmetry that the structure's symmetry forbids. Where it makes a site's atoms differ, the largest is given. An NQR line leaves out the hyperfine field of that order, which would split it.", "Our tests had no ²H, and no ¹⁴N in a molecule. Where water or a CH₃, NH₃ or NH₄ group turns, a measured coupling is an average, and can be far smaller.", "The remaining notes are on the crystal's structure and ground state.", "Without a U, the gap in r²SCAN+rVV10 of a compound with moments on an open d shell can be several times too narrow.", "r²SCAN+rVV10 can choose the wrong magnetic order, or give one to a crystal that really has none."], "caution": "Some of these results are doubtful; see the notes after them.", "values": {"sites": {"N": {"Vzz_1e21_V_per_m2": -5.79, "asymmetry": 0.27, "isotope": "14N", "quadrupole_coupling_size_MHz": 2.86, "highest_NQR_line_MHz": 2.34}, "H1": {"Vzz_1e21_V_per_m2": 2.65, "asymmetry": 0.03, "isotope": "2H", "quadrupole_coupling_size_MHz": 0.183, "highest_NQR_line_MHz": 0.139}, "H2": {"Vzz_1e21_V_per_m2": 2.66, "asymmetry": 0.04, "isotope": "2H", "quadrupole_coupling_size_MHz": 0.184, "highest_NQR_line_MHz": 0.14}, "H3": {"Vzz_1e21_V_per_m2": 2.75, "asymmetry": 0.04, "isotope": "2H", "quadrupole_coupling_size_MHz": 0.19, "highest_NQR_line_MHz": 0.144}, "H4": {"Vzz_1e21_V_per_m2": 2.69, "asymmetry": 0.04, "isotope": "2H", "quadrupole_coupling_size_MHz": 0.186, "highest_NQR_line_MHz": 0.141}, "H5": {"Vzz_1e21_V_per_m2": 3.21, "asymmetry": 0.11, "isotope": "2H", "quadrupole_coupling_size_MHz": 0.222, "highest_NQR_line_MHz": 0.172}, "H6": {"Vzz_1e21_V_per_m2": 2.68, "asymmetry": 0.03, "isotope": "2H", "quadrupole_coupling_size_MHz": 0.185, "highest_NQR_line_MHz": 0.14}, "H7": {"Vzz_1e21_V_per_m2": 2.66, "asymmetry": 0.07, "isotope": "2H", "quadrupole_coupling_size_MHz": 0.184, "highest_NQR_line_MHz": 0.141}, "H8": {"Vzz_1e21_V_per_m2": 2.7, "asymmetry": 0.03, "isotope": "2H", "quadrupole_coupling_size_MHz": 0.187, "highest_NQR_line_MHz": 0.142}, "H9": {"Vzz_1e21_V_per_m2": 2.69, "asymmetry": 0.07, "isotope": "2H", "quadrupole_coupling_size_MHz": 0.186, "highest_NQR_line_MHz": 0.143}, "H10": {"Vzz_1e21_V_per_m2": 2.69, "asymmetry": 0.05, "isotope": "2H", "quadrupole_coupling_size_MHz": 0.186, "highest_NQR_line_MHz": 0.142}, "H11": {"Vzz_1e21_V_per_m2": 2.67, "asymmetry": 0.06, "isotope": "2H", "quadrupole_coupling_size_MHz": 0.185, "highest_NQR_line_MHz": 0.141}, "Cu": {"Vzz_1e21_V_per_m2": -3.14, "asymmetry": 0.16, "Vzz_axis": "at 86° to its shortest bond (to N)", "isotope": "63Cu", "quadrupole_coupling_size_MHz": 16.7, "highest_NQR_line_MHz": 8.37}, "C1": {"Vzz_1e21_V_per_m2": 3.03, "asymmetry": 0.34}, "C2": {"Vzz_1e21_V_per_m2": 1.03, "asymmetry": 0.85}, "C3": {"Vzz_1e21_V_per_m2": 3.17, "asymmetry": 0.27}, "C4": {"Vzz_1e21_V_per_m2": 2.99, "asymmetry": 0.4}, "C5": {"Vzz_1e21_V_per_m2": 2.77, "asymmetry": 0.45}, "O1": {"Vzz_1e21_V_per_m2": 19.6, "asymmetry": 0.06, "isotope": "17O", "quadrupole_coupling_size_MHz": 12.1, "highest_NQR_line_MHz": 3.64}, "O2": {"Vzz_1e21_V_per_m2": 20.1, "asymmetry": 0.04, "isotope": "17O", "quadrupole_coupling_size_MHz": 12.4, "highest_NQR_line_MHz": 3.72}, "O3": {"Vzz_1e21_V_per_m2": 19.5, "asymmetry": 0.02, "isotope": "17O", "quadrupole_coupling_size_MHz": 12.1, "highest_NQR_line_MHz": 3.62}, "O4": {"Vzz_1e21_V_per_m2": 19.7, "asymmetry": 0.02, "isotope": "17O", "quadrupole_coupling_size_MHz": 12.2, "highest_NQR_line_MHz": 3.65}, "S": {"Vzz_1e21_V_per_m2": -17.6, "asymmetry": 0.83, "isotope": "33S", "quadrupole_coupling_size_MHz": 29.6, "highest_NQR_line_MHz": 16.4}, "Cl": {"Vzz_1e21_V_per_m2": 0.4, "asymmetry": 0.88, "isotope": "35Cl", "quadrupole_coupling_size_MHz": 0.783, "highest_NQR_line_MHz": 0.439}}}, "structure": {"cell": {"a": 6.844, "b": 8.028, "c": 9.39, "alpha": 98.33, "beta": 111.37, "gamma": 110.43}, "sites": [["N", "2i", 0.2528, 0.242, 0.1738], ["H", "2i", 0.0227, 0.0734, 0.6655], ["H", "2i", 0.0537, 0.3335, 0.3636], ["H", "2i", 0.1941, 0.2617, 0.522], ["H", "2i", 0.2031, 0.9769, 0.6252], ["H", "2i", 0.1868, 0.3371, 0.1518], ["H", "2i", 0.3109, 0.3245, 0.9159], ["H", "2i", 0.3647, 0.1354, 0.3628], ["H", "2i", 0.4225, 0.697, 0.035], ["H", "2i", 0.4638, 0.3792, 0.421], ["H", "2i", 0.4228, 0.5466, 0.783], ["H", "2i", 0.4324, 0.7697, 0.7868], ["Cu", "1a", 0, 0, 0], ["C", "2i", 0.085, 0.9661, 0.6799], ["C", "2i", 0.1172, 0.2289, 0.3912], ["C", "2i", 0.3115, 0.2468, 0.3436], ["C", "2i", 0.418, 0.2598, 0.9791], ["C", "2i", 0.4701, 0.3035, 0.1547], ["O", "2i", 0.0255, 0.4911, 0.8361], ["O", "2i", 0.1744, 0.8172, 0.1642], ["O", "2i", 0.1909, 0.7596, 0.4083], ["O", "2i", 0.3869, 0.6542, 0.2808], ["S", "2i", 0.2515, 0.0078, 0.8923], ["Cl", "2i", 0.1815, 0.6849, 0.255]], "relaxed_in": "r²SCAN+rVV10", "starting_structure": "a measured one from the Crystallography Open Database"}, "ground_state": {"method": "r²SCAN+rVV10", "program": "dft", "energy_above_hull_meV_per_atom": 531, "magnetic_order": "ferromagnetic", "kind_of_order_is_decided_in_this_method": false}, "notes_on_the_results": {"notes": ["By Löwdin's projections, Cu's d orbitals hold 9.48 electrons, and dxy + dx²−y² − (dxz + dyz)/2 − dz² is −0.43, with z along the axis of Vzz. These counts move charge from anions to cations, so they compare only between sites with like neighbours, and to about 0.03 electron. A positive imbalance makes Vzz more positive, but uneven p orbitals, which aren't counted, often outweigh it.", "Where the asymmetry is near 1, Vzz's sign and axis say little.", "The remaining notes are on the crystal's structure and ground state.", "The magnetic order is undecided, since the lowest states are too close to rank with confidence.", "The gap depends on the order: in r²SCAN+rVV10 and on the same k-points, another state, with opposed spins and no net moment, has a gap that is 0.06 eV wider."]}, "run_times": {"this_property": ["r²SCAN+rVV10 single point with electric field gradients (47 atoms, 100 k-points, spin-polarised): 58 s on 16 vCPUs (AMD EPYC).", "r²SCAN+rVV10 single point (47 atoms, 100 k-points, spin-polarised): 81 s on 16 vCPUs (AMD EPYC).", "Together these used 37 vCPU-minutes."]}}